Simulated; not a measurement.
{"formula": "PdScF6", "space_group": "P-1", "property": "refractive index and optical absorption", "method": {"name": "r²SCAN by independent particles, moved to HSE06's gap, without excitons, local fields, phonons or spin–orbit coupling", "program": "dft", "known_error": "We have no test on magnets, and in our tests on 54 other crystals with direct gaps over 1.2 eV, it missed the refractive index measured below the gap by 3% on average."}, "notes": ["The onsets share the error of HSE06's gap. In our one test on a magnet of a 4d or 5d metal HSE06's gap was about 2 eV wider than the measured one, and in 44 magnetic insulators of 3d metals it missed by 0.7 eV on average.", "The remaining notes are on the crystal's structure and ground state.", "r²SCAN can choose the wrong magnetic order, or give one to a crystal that really has none."], "caution": "Some of these results are doubtful; see the notes after them.", "values": {"refractive_index_at_long_wavelengths": 1.67, "electronic_permittivity": 2.79, "refractive_index_at_589_nm": 1.71, "refractive_index_at_589_nm_by_polarisation": {"nearly perpendicular to the bc plane": 1.68, "at 26° from c": 1.71, "at 52° from b": 1.75}, "birefringence_at_long_wavelengths": 0.07, "birefringence_at_589_nm": 0.077, "abbe_number": 18, "onset_of_direct_absorption_at_1_per_μm_eV": 2.92, "onset_above_band_gap_eV": 0.12, "onset_of_direct_absorption_at_10_per_μm_eV": 3.52, "direct_absorption_at_589_nm_per_μm": 0, "efficiency_of_an_ideal_solar_cell_0.5_μm_thick_by_direct_absorption_percent": 2.7}, "structure": {"cell": {"a": 5.105, "b": 5.103, "c": 5.514, "alpha": 62.95, "beta": 89.72, "gamma": 61.48}, "sites": [["Pd", "1a", 0, 0, 0], ["Sc", "1f", 0.5, 0, 0.5], ["F", "2i", 0.1141, 0.1318, 0.2458], ["F", "2i", 0.2401, 0.1431, 0.7519], ["F", "2i", 0.3994, 0.4807, 0.2605]], "relaxed_in": "r²SCAN", "starting_structure": "a calculated one from the Alexandria database"}, "ground_state": {"method": "r²SCAN", "program": "dft", "energy_above_hull_meV_per_atom": 61, "magnetic_order": "antiferromagnetic"}, "notes_on_the_results": {"notes": ["Every transition is moved up by 1.78 eV, which makes the least direct gap 2.79 eV, as in HSE06. That is also its band gap.", "The transition across r²SCAN's least direct gap is forbidden or nearly so: its Kane energy 2|p|²/m is under 0.01 eV. No transition at that point up to 3.0 eV higher has a mean Kane energy of 1 eV.", "Some polarisation reaches 1 per μm at 2.88 eV, but from 3.05 to 3.43 eV none does, and only at 3.47 eV do they all. The first polarisation lies at 46° from c and the last at 38° from a, 42° apart. In between, the strongest absorption falls back to 0.00 per μm, at 3.18 eV.", "Up to 10 eV, the mean ε₂, smoothed by 0.1 eV, has 7 peaks, of which the lowest in energy and the most prominent are 0.15 at 3.0 eV, 1.3 at 3.6 eV, 2.2 at 6.3 eV and 4.1 at 8.1 eV.", "Sunlight (AM1.5G) offers 3.2 mA/cm² above the band gap of 2.79 eV, of which a film 500 nm thick on a mirror, with no reflection at its front, absorbs 1.2. With only the radiative loss of a perfect absorber with that gap, a film's efficiency would be 2.7%. That is as uncertain as the absorption near the edge.", "The shift exceeds the gap that it corrects, so the strength of the absorption near the edge is uncertain. Where that absorption is strong, the index is uncertain too, even at long wavelengths. In a magnet one shift for all transitions is crude, and those within an ion's own shell, which colour many such crystals, are missing.", "A weaker band lies below the main absorption, and the onset at 1 per μm may be either's.", "The remaining notes are on the crystal's structure and ground state.", "Without a U, the gap in r²SCAN of a compound with moments on an open d shell can be several times too narrow."]}, "run_times": {"this_property": ["HSE06 single point (16 atoms, 32 k-points, spin-polarised): 28 s on 16 vCPUs (AMD EPYC).", "r²SCAN single point with independent-particle optics (16 atoms, 196 k-points, 139 bands, k·p interpolation between the k-points, spin-polarised): 76 s on 16 vCPUs (AMD EPYC).", "r²SCAN single point with independent-particle optics (16 atoms, 196 k-points, 1 k-point for the optics, 41 empty bands, spin-polarised): 29 s on 16 vCPUs (AMD EPYC).", "Together these used 35 vCPU-minutes."]}}